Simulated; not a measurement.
{"formula": "YTiSbO6", "space_group": "P312", "property": "dielectric response", "method": {"name": "r²SCAN perturbation theory, at 0 K", "program": "dft", "known_error": "In our tests against measurements, in r²SCAN, electronic permittivities under 5, in transition metals' compounds, were typically 10% off (4 crystals), and static ones under 20 were 4% off (85, mostly measured at room temperature)."}, "notes": ["The indices and the reflectance, at normal incidence, hold well below the gap and above the vibrations, and the polarisability is by Clausius and Mossotti's relation. A single permittivity is a mean over directions, and the single index and the reflectance follow from the mean electronic permittivity. The principal indices are listed lowest first, and the birefringence is their spread.", "Tensors have x along a and y in the plane of a and b, and a Born tensor is that of the atom at its site's listed position, with a row for each direction of the field.", "The listed frequencies are harmonic, at Γ and transverse, with each degenerate set given once. Stability away from Γ wasn't calculated.", "The static permittivity is for a cell that keeps its shape, so it leaves out any part from a piezoelectric strain.", "The values leave out spin–orbit coupling.", "The remaining notes are on the crystal's structure and ground state.", "In a wide-gap oxide of Ti, V, Nb, Ta, Mo or W, the gap in r²SCAN is typically 0 to 15% below the measured edge of absorption, by our tests."], "caution": "Some of these results are doubtful; see the notes after them.", "structure": {"cell": {"a": 5.17, "c": 4.86}, "sites": [["Y", "1a", 0, 0, 0], ["Ti", "1d", "1/3", "2/3", 0.5], ["Sb", "1f", "2/3", "1/3", 0.5], ["O", "6l", 0.002, 0.3625, 0.2784]], "relaxed_in": "r²SCAN", "starting_structure": "a calculated one, made by putting other elements into a structure from the Materials Project or the Crystallography Open Database and relaxing it with the learned potential PET-OMat"}, "values": {"static_permittivity": 20.0, "electronic_permittivity": 4.29, "ionic_permittivity": 15.7, "refractive_index": 2.07, "principal_refractive_indices": [1.927, 2.141, 2.141], "birefringence": 0.213, "reflectance_below_the_gap": 0.122, "electronic_polarisability_Å3_per_formula_unit": 14.1, "static_permittivity_tensor": [[21.3, 0, 0], [0, 21.3, 0], [0, 0, 17.4]], "electronic_permittivity_tensor": [[4.58, 0, 0], [0, 4.58, 0], [0, 0, 3.71]], "born_charges_e": [{"site": "Y", "mean": 4.36, "tensor": [[4.07, 0, 0], [0, 4.07, 0], [0, 0, 4.94]]}, {"site": "Ti", "mean": 5.19, "tensor": [[5.88, 0, 0], [0, 5.88, 0], [0, 0, 3.8]]}, {"site": "Sb", "mean": 4.64, "tensor": [[5.43, 0, 0], [0, 5.43, 0], [0, 0, 3.07]]}, {"site": "O", "mean": -2.36, "tensor": [[-2.51, -0.48, 0.1], [-0.56, -2.62, -0.84], [0.18, -0.91, -1.97]]}], "infrared_active_frequencies_cm-1": [112, 172, 175, 253, 294, 295, 358, 422, 476, 484, 528, 570, 643], "permittivity_that_each_adds": [1.79, 1.44, 3.06, 0.11, 4.78, 0.3, 0.41, 2.11, 0.71, 0.34, 0.3, 0.32, 0.05], "other_optical_frequencies_cm-1": [371, 655, 689], "highest_polar_longitudinal_frequency_cm-1": 731}, "ground_state": {"method": "r²SCAN", "program": "dft", "energy_above_hull_meV_per_atom": 20, "magnetic_order": "none"}, "notes_on_the_results": {"notes": ["The k-mesh may be coarse for the vibrations. It wasn't refined further, since a small error in their forces would change the static permittivity by under 4%.", "Of the 15.7 that the ions add to the mean permittivity, 4.78 comes from the vibration at 294 cm⁻¹ (kinetic energy 73% O, 14% Ti and 13% Sb), 3.06 from that at 175 cm⁻¹ (74% Y, 12% Sb and 12% O) and 2.11 from that at 422 cm⁻¹ (91% O). The lowest vibration that adds 0.1 or more is at 112 cm⁻¹ (44% Sb, 41% Ti and 13% Y), and adds 1.79. The polar vibrations' mean frequency, weighted by what each adds and taken over inverse squares, is 205 cm⁻¹.", "The lowest optical vibration's kinetic energy is 44% Sb, 41% Ti and 13% Y, and the highest one's 100% O."]}, "run_times": {"this_property": ["r²SCAN DFPT Γ-point phonons, permittivity and Born charges with their ground state (9 atoms, 96 k-points, further k-points of its own for the field's response): 23 s on 16 vCPUs (Intel Xeon)."]}}